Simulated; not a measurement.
{"formula": "Hf3CuZn8", "space_group": "R3m", "property": "a calculation that gave no result", "of": {"calculation": "magnetocrystalline anisotropy", "settings": {"functional": "r2SCAN", "self-consistent": false}}, "method": {"name": "magnetocrystalline anisotropy, for the crystal as relaxed in r²SCAN", "program": "dft"}, "notes": ["The remaining notes are on the crystal's structure and ground state.", "r²SCAN can give a metal moments that are too large, or that the real one lacks, and can choose the wrong order."], "structure": {"cell": {"a": 5.079, "c": 24.938}, "sites": [["Hf", "3a", 0, 0, 0], ["Hf", "3a", 0, 0, 0.1266], ["Hf", "3a", 0, 0, 0.5047], ["Cu", "3a", 0, 0, 0.628], ["Zn", "3a", 0, 0, 0.3144], ["Zn", "3a", 0, 0, 0.8142], ["Zn", "9b", 0.1662, 0.8338, 0.397], ["Zn", "9b", 0.1662, 0.8338, 0.8981]], "relaxed_in": "r²SCAN", "starting_structure": "a calculated one from the Alexandria database"}, "ground_state": {"method": "r²SCAN", "program": "dft", "energy_above_hull_meV_per_atom": 78, "magnetic_order": "ferromagnetic"}, "notes_on_the_results": {"notes": ["The anisotropy is not settled, since the spins' response to spin–orbit coupling could not be solved."]}, "run_times": {"this_calculation": ["r²SCAN single point with force-theorem magnetic anisotropy, stopped by an error (12 atoms, 256 k-points, spin-polarised): 2.5 min on 16 vCPUs (Intel Xeon)."]}}